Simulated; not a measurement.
{"subject": "Diffusion of one Hf adatom at an A step (with a square microfacet) of Ti(0001)", "series": ["Adatoms at an A step (with a square microfacet) of Ti(0001), in which the adatom changes", "Hf adatoms at an A step (with a square microfacet) of metals' close-packed faces, in which the substrate's metal changes"], "substrate": "The cell has Ti₁₀₈ and one adatom, in 8.70 × 20.62 Å at 90°, and is 25.1 Å high. It was cut from the hcp crystal (a = 2.901 Å in PBEsol, and r²SCAN+rVV10's c/a of 1.580), with close-packed rows along x, and its lowest 54 atoms are held. The slab is the vicinal (1 0 -1 8) face, whose straight steps have no kinks and lie only four or five rows apart. In PBEsol the slab's moments of over 0.3 μB are of both signs. The clean slab was relaxed in each semilocal method, also from one random shake, which found nothing lower by over 0.02 eV. No other reconstruction was tried, whatever the real face does.", "method": {"PBEsol": "Plane-wave PAW in the DFT code, with a cutoff of 420 eV (the middle of a smooth one), 4 × 2 k-points shifted off Γ, Gaussian smearing of 0.15 eV extrapolated to zero, and a dipole correction. Spin is collinear, with a free moment. Each site and saddle is converged to 0.03 eV/Å on DFT's own forces, and each saddle's DFT curvature along its path is negative or nearly zero, unless a doubt says otherwise. Forces had an SCF tolerance of 1e-6 eV an atom, which is looser than the default. Each energy had the default, and the program's search for lower electronic states. In a magnetic slab that search keeps the order of the slab's moments.", "r²SCAN+rVV10": "Converged in the same way at its own lattice constant (+0.9%), with a cutoff of 450 eV. Its points began at PBEsol's, and it had no search of its own for other sites or paths.", "RPBE": "Converged in the same way at its own lattice constant (+2.3%), with a cutoff of 420 eV. Its points began at PBEsol's, and it had no search of its own for other sites or paths.", "search": "The learned potential PET-MAD-S v1.6.0, corrected to this case's 36 PBEsol points, proposed the structures. From 20 unlike places it found 4 sites and traced 3 paths between sites, and 2 exchanges with one surface atom, of which DFT followed the lowest if it came within about 0.6 eV of the hops. Every energy here is DFT's, but which sites a saddle joins, and the stability of each point in other directions, rest on that corrected potential.", "left_out": "The energies have no zero-point or thermal part, and no spin–orbit coupling. The cell is neutral, and the surface has no defects but those named."}, "known_errors": ["Against 5 measured barriers along steps, r²SCAN+rVV10's median error is 35% (0.27 eV), and against 10 measured Ehrlich–Schwoebel barriers it is 0.15 eV (120% of their mean size), with 0.68 eV the worst. PBEsol's are 39% and 136%, and RPBE's 30% and 98%. Always guessing the median measured value would err by 18% and 0.05 eV (44%), so both miss our marks. It was noticed afterwards that one measured descent probably counts from a trap at the step's brink. Counted so, r²SCAN+rVV10's median error falls to 0.10 eV (85%), which still misses. Real steps have kinks, at which descent can be easier. On flat faces, mostly of metals, r²SCAN+rVV10's barriers have a median error of 26% against 87 measurements, which misses our mark of 20%.", "Against 26 measured adsorption energies of metal atoms, nearly all on metals, r²SCAN+rVV10's median error is 26% (0.53 eV; always guessing the measured median gives 15%), and it binds too strongly in 21. That misses our mark of 10%.", "A harder search from other starts, begun on another potential, was made for 7 random cases of this sort (1 slower one had not ended, and may do worse). It changed none of 27 barriers by over 0.03 eV, and 1 more had a value in only one of the searches. Rearranged structures are only met by chance, and it met one over 0.1 eV below the usual search's lowest in none of those cases.", "In 4 random cases at steps, one more layer with a finer k-mesh and more vacuum changed barriers by a mean of 0.02 eV (4% of their mean size) and at most 0.05 eV, and adsorption energies by a mean of 0.01 eV (1% or less of their mean size) and at most 0.01 eV. It changed one case's Ehrlich–Schwoebel barriers by more, from +0.09 to -0.06 eV by a hop, and from -0.07 to -0.16 by exchange. Wider terraces weren't tried. "], "meanings": "An adsorption energy is from the clean slab and the free atom, and is negative where the atom binds. The terrace's hop runs along the step, between the first and second rows behind the edge's own. A barrier for descending counts from the lowest site at the brink, or from the terrace's if the brink has none. An Ehrlich–Schwoebel barrier is the descent's saddle less that of the terrace's hop. In an exchange the adatom takes the place of an atom of the edge, and pushes it out to the step's foot. Exchange on the terrace and along the foot isn't covered, though on some (100) faces it is the terrace's easier move.", "doubts": ["Some of these results are doubtful; see the notes after them."], "energies_eV": {"barrier for hopping along the step's foot": {"PBEsol": 0.415, "r²SCAN+rVV10": 0.648, "RPBE": 0.462}, "barrier for descending by a hop": {"PBEsol": 1.636, "r²SCAN+rVV10": 1.446, "RPBE": 1.473}, "barrier for descending by exchange": {"PBEsol": 0.514, "r²SCAN+rVV10": 0.475, "RPBE": 0.504}, "adsorption energy at the step's foot": {"PBEsol": -6.669, "r²SCAN+rVV10": -6.18, "RPBE": -5.466}}, "not_found": ["PBEsol has no barrier for hopping on the terrace, as its search found no stable site or no path for that."], "agreement_between_methods": ["The barrier for hopping along the step's foot spans 0.233 eV among these 3 methods, or 46% of their mean size.", "The adsorption energy at the step's foot spans 1.203 eV among these 3 methods, or 20% of their mean size.", "Of descent by a hop and descent by exchange, descent by exchange is lower in PBEsol, r²SCAN+rVV10 and RPBE.", "They agree on the sign of each energy that more than one of them gives."], "rates_per_second": {"about": "At 25, 100, 250 and 400 °C, for crossing one copy of that saddle from the site that its barrier counts from, by transition-state theory with no tunnelling or recrossing. Every method takes PBEsol's prefactors, which treat the adatom alone, on a held slab, as a quantum harmonic oscillator. The prefactors haven't been checked against measurements, and an error of 0.1 eV in a barrier changes a rate 49-fold at 25 °C and 5.6-fold at 400 °C.", "hopping along the step's foot": {"prefactor": "1.9e12, 1.9e12, 1.9e12, 1.9e12 (from vibrations of 1.8, 2.2 and 3.7 THz at the site, and 2.2 and 3.5 THz across the saddle)", "PBEsol": "1.8e5, 4.6e6, 1.9e8, 1.5e9", "r²SCAN+rVV10": "2.1e1, 3.3e3, 1.1e6, 2.6e7", "RPBE": "2.9e4, 1.1e6, 6.6e7, 6.5e8", "fastest_over_slowest": "8.7e3, 1.4e3, 1.8e2, 56"}, "descending by a hop": {"prefactor": "1.1e12, 1.1e12, 1.1e12, 1.1e12 (from vibrations of 0.9, 1.2 and 3.9 THz at the site, and 1.1 and 3.7 THz across the saddle)", "PBEsol": "2.4e-16, 8.6e-11, 1.9e-4, 6.0e-1", "r²SCAN+rVV10": "3.9e-13, 3.2e-8, 1.3e-2, 1.6e1", "RPBE": "1.4e-13, 1.4e-8, 6.9e-3, 1.0e1", "fastest_over_slowest": "1.6e3, 3.7e2, 68, 26"}, "descending by exchange": {"prefactor": "1.9e12, 1.9e12, 1.9e12, 1.9e12 (assumed to be that for hopping along the step's foot, so these rates may be tenfold off or more)", "PBEsol": "3.8e3, 2.1e5, 2.1e7, 2.6e8", "r²SCAN+rVV10": "1.8e4, 7.2e5, 5.0e7, 5.2e8", "RPBE": "5.7e3, 2.9e5, 2.6e7, 3.1e8", "fastest_over_slowest": "4.6, 3.4, 2.4, 2"}}, "sites_and_saddles_in_PBEsol": {"site at the brink": {"nearest_neighbours_A": "1 Ti at 2.43", "distance_beyond_the_edge's_row_A": -2.15, "height_over_the_edge's_row_A": 1.92, "most_displaced_atom_of_the_slab": "Ti, by 0.58 Å", "adatom's_Hirshfeld_moment_muB_along_the_top_layer's": 0.0, "change_in_the_work_function_eV": -0.21, "atoms_around_the_adatom_A": "Hf 0.00 0.00 0.00; Ti 0.02 0.19 -2.42; Ti -1.31 2.34 -1.29; Ti 1.33 2.34 -1.29; Ti -2.71 0.09 -1.74; Ti 2.75 0.09 -1.74; Ti -1.41 -2.28 -2.30; Ti 1.45 -2.28 -2.30"}, "saddle of the descent by a hop": {"nearest_neighbours_A": "1 Ti at 2.35", "distance_beyond_the_edge's_row_A": 0.87, "height_over_the_edge's_row_A": 1.42, "most_displaced_atom_of_the_slab": "Ti, by 0.69 Å", "adatom's_Hirshfeld_moment_muB_along_the_top_layer's": 0.33, "change_in_the_work_function_eV": -0.22, "adatom's_rough_share_of_the_motion_along_the_path": 0.92, "atoms_around_the_adatom_A": "Hf 0.00 0.00 0.00; Ti 0.00 -0.69 -2.25; Ti -2.70 -0.38 -1.51; Ti 2.70 -0.38 -1.51; Ti 0.00 1.84 -2.98; Ti -1.52 -2.83 -1.93; Ti 1.52 -2.83 -1.93"}, "saddle of the descent by exchange": {"nearest_neighbours_A": "1 Ti at 2.63, 1 Ti at 2.71, 1 Ti at 2.75, 1 Ti at 3.07, 1 Ti at 3.12", "distance_beyond_the_edge's_row_A": -0.72, "height_over_the_edge's_row_A": 1.47, "most_displaced_atom_of_the_slab": "Ti, by 1.24 Å, with its neighbours 1 Ti at 2.30, 1 Hf at 2.63 Å", "adatom's_Hirshfeld_moment_muB_along_the_top_layer's": 0.08, "change_in_the_work_function_eV": -0.2, "adatom's_rough_share_of_the_motion_along_the_path": 0.41, "atoms_around_the_adatom_A": "Hf 0.00 0.00 0.00; Ti 0.24 2.24 -1.37; Ti 1.38 -1.34 -1.91; Ti -1.46 -1.38 -1.88; Ti -2.71 0.95 -1.09; Ti 2.75 0.96 -1.10; Ti -1.36 0.80 -3.39; Ti 1.44 0.81 -3.49"}, "site at the step's foot": {"nearest_neighbours_A": "1 Ti at 2.68, 2 Ti at 2.77, 2 Ti at 3.02", "distance_beyond_the_edge's_row_A": 2.88, "height_over_the_edge's_row_A": -0.05, "most_displaced_atom_of_the_slab": "Ti, by 0.23 Å", "adatom's_Hirshfeld_moment_muB_along_the_top_layer's": 0.01, "change_in_the_work_function_eV": -0.11, "atoms_around_the_adatom_A": "Hf 0.00 0.00 0.00; Ti 0.00 1.85 -1.94; Ti -1.42 -0.60 -2.30; Ti 1.42 -0.60 -2.30; Ti 1.40 -2.61 -0.59; Ti -1.40 -2.61 -0.59; Ti -2.84 1.79 -1.61; Ti 2.85 1.79 -1.61"}, "saddle along the step's foot": {"nearest_neighbours_A": "1 Ti at 2.60, 1 Ti at 2.85, 2 Ti at 2.86", "distance_beyond_the_edge's_row_A": 2.95, "height_over_the_edge's_row_A": -0.11, "most_displaced_atom_of_the_slab": "Ti, by 0.25 Å", "adatom's_Hirshfeld_moment_muB_along_the_top_layer's": 0.07, "change_in_the_work_function_eV": -0.08, "adatom's_rough_share_of_the_motion_along_the_path": 0.88, "atoms_around_the_adatom_A": "Hf 0.00 0.00 0.00; Ti 0.00 -0.79 -2.48; Ti 0.00 -2.77 -0.69; Ti -1.38 1.78 -1.77; Ti 1.38 1.78 -1.77; Ti -2.74 -0.69 -2.07; Ti 2.75 -0.69 -2.07; Ti -2.84 -2.87 -0.46; Ti 2.84 -2.87 -0.46"}}, "clean_surface": {"work_function_eV": {"PBEsol": 4.03, "r²SCAN+rVV10": 3.87, "RPBE": 3.72}, "largest_Hirshfeld_moment_of_an_atom_muB": {"PBEsol": 0.54, "r²SCAN+rVV10": 1.8, "RPBE": 1.23}}, "free_atom": {"moment_muB": {"PBEsol": 2.0, "r²SCAN+rVV10": 2.0, "RPBE": 2.0}}, "notes_on_the_results": {"doubts": ["For the site at the brink, saddle of the descent by a hop, saddle of the descent by exchange and saddle along the step's foot, the program warned in PBEsol that it couldn't confirm the electronic state as the lowest."]}, "run_times": ["r²SCAN+rVV10 relaxation of a bulk metal in the DFT code (2 atoms): 12 s on 8 vCPUs (AMD EPYC).", "r²SCAN+rVV10 relaxation of a clean slab (108 atoms): 258 s on one H100.", "PBEsol relaxation of a bulk metal in the DFT code (2 atoms): 9 s on 8 vCPUs (AMD EPYC).", "PBEsol relaxation of a clean slab (108 atoms): 36 s on one H100.", "PBEsol relaxation of a clean slab (108 atoms): 3,318 s on 16 vCPUs (Intel Xeon 6975P-C).", "search for sites and paths on the learned potential PET-MAD-S v1.6.0 (109 atoms): 613 s on 8 vCPUs (AMD EPYC).", "PBEsol single points that steer the search in the DFT code, 10 runs (109 atoms): 79 to 216 s each on one H100.", "search for sites and paths on the learned potential PET-MAD-S v1.6.0, corrected to the DFT points so far, 3 runs (109 atoms): 664 to 1,290 s each on 8 vCPUs (AMD EPYC).", "PBEsol points that settle a minimum, and its search for lower states, in the DFT code, 2 runs (109 atoms): 128 to 148 s each on one H100.", "PBEsol points that settle a saddle, and its search for lower states, in the DFT code, 3 runs (109 atoms): 155 to 305 s each on one H100.", "PBEsol single point of a clean slab, with the search for lower states, in the DFT code (108 atoms): 70 s on one H100.", "PBEsol states of a free atom in the DFT code (1 atoms): 22 s on 8 vCPUs (AMD EPYC).", "PBEsol single points for the adatom's vibrations in the DFT code, 4 runs (109 atoms): 67 to 74 s each on one H100.", "r²SCAN+rVV10 single point of a clean slab, with the search for lower states, in the DFT code (108 atoms): 91 s on one H100.", "r²SCAN+rVV10 states of a free atom in the DFT code (1 atoms): 61 s on 8 vCPUs (AMD EPYC).", "r²SCAN+rVV10 points that settle a minimum, and its search for lower states, in the DFT code, 2 runs (109 atoms): 137 to 228 s each on one H100.", "r²SCAN+rVV10 points that settle a saddle, and its search for lower states, in the DFT code, 3 runs (109 atoms): 158 to 192 s each on one H100.", "RPBE relaxation of a bulk metal in the DFT code (2 atoms): 9 s on 8 vCPUs (AMD EPYC).", "RPBE relaxation of a clean slab, 2 runs (108 atoms): 24 to 63 s each on one H100.", "RPBE single point of a clean slab, with the search for lower states, in the DFT code (108 atoms): 40 s on one H100.", "RPBE states of a free atom in the DFT code (1 atoms): 27 s on 8 vCPUs (AMD EPYC).", "RPBE points that settle a minimum, and its search for lower states, in the DFT code, 2 runs (109 atoms): 81 to 145 s each on one H100.", "RPBE points that settle a saddle, and its search for lower states, in the DFT code, 3 runs (109 atoms): 103 to 128 s each on one H100."]}